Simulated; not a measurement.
{"formula": "TlCrO3", "space_group": "Pnma", "property": "magnetic ground state among collinear orders", "method": {"name": "r²SCAN+U (U = 1 eV on Cr)", "program": "dft", "known_error": "On oxides and halides with a U in our tests, it told rightly whether a magnet has a net moment or is an antiferromagnet in 158 of 184, missed measured ordered moments by 0.3 μB on average, and gave an order to 10 of 11 that really have none. Its competing phases and elements may have used one too. Put on one zero, their energies agreed within 0.13 meV per atom in nine of ten, but about one magnetic run in fifty ended in another state."}, "notes": ["The moments are spins alone, and a site's is that within a sphere whose radius is about 0.4 of its atom's shortest bond.", "A label such as O1 counts that element's sites, in the structure's order.", "The values with spin–orbit coupling rest on a further run, with no atom moved and the spins started along c. All the others leave it out.", "In our tests on oxides, the gap in r²SCAN with a U missed measured ones by 0.5 eV on average, and was about as often too wide as too narrow."], "caution": "Some of these results are doubtful; see the notes after them.", "structure": {"cell": {"a": 5.43, "b": 7.675, "c": 5.323}, "sites": [["Tl", "4c", 0.0477, 0.25, 0.4853], ["Cr", "4a", 0, 0, 0], ["O", "4c", 0.4525, 0.25, 0.6068], ["O", "8d", 0.2014, 0.5571, 0.699]], "relaxed_in": "r²SCAN+U (U = 1 eV on Cr)", "starting_structure": "a calculated one from the Materials Project"}, "values": {"magnetic_order": "antiferromagnetic", "kind_of_order_is_decided_in_this_method": true, "net_moment_μB_per_formula_unit": 0.0, "site_moments_μB": {"Cr": [2.41, -2.41], "O1": [0.03, -0.03]}, "with_spin_orbit": {"sizes_of_spin_moments_μB": {"Cr": 2.41}}, "without_it_on_the_same_k_points": {"sizes_of_spin_moments_μB": {"Cr": 2.41}}, "list_of_orders": [{"order": "the ground state's order (spins opposed in all of the Cr–Cr pairs at 3.80 Å, none at 3.84 Å, all at 5.41 Å and none at 5.44 Å)", "energy_meV_per_magnetic_atom": -20}, {"order": "spins opposed in all of the Cr–Cr pairs at 3.80 Å, half at 3.84 Å, half at 5.41 Å and none at 5.44 Å", "energy_meV_per_magnetic_atom": -16.9}, {"order": "spins opposed in all of the Cr–Cr pairs at 3.80 Å, all at 3.84 Å, none at 5.41 Å and none at 5.44 Å", "energy_meV_per_magnetic_atom": -14.1}, {"order": "spins opposed in half of the Cr–Cr pairs at 3.80 Å, none at 3.84 Å, half at 5.41 Å and all at 5.44 Å", "energy_meV_per_magnetic_atom": -13.9}, {"order": "parallel spins", "energy_meV_per_magnetic_atom": 0}]}, "measured": ["The measured magnetic order is antiferromagnetic, in a C-type pattern, at 1.5 K, by neutron diffraction, on a polycrystal (Ding et al., arXiv:1702.04523, 2017).", "The measured ordered moment of its Cr atoms is 2.46 μB, at 1.5 K, by neutron diffraction, on a polycrystal (Ding et al., arXiv:1702.04523, 2017).", "A real order can be non-collinear, or repeat over a longer distance than any of the few arrangements that are calculated.", "An ordered moment that is measured by neutrons includes the orbital part, and in an antiferromagnet is lowered by zero-point fluctuations of the spins, while a calculated one is the spin within a sphere."], "ground_state": {"method": "r²SCAN+U", "program": "dft", "energy_above_hull_meV_per_atom": 50}, "notes_on_the_results": {"notes": ["By their coarse meshes of k-points, the list's energies can be several meV off.", "Spins are opposed in all of the Cr–Cr pairs at 3.80 Å and in none at 3.84 Å. The spins form alternating (100) layers, 2.7 Å apart. The pairs that O bridges at over 140° are Cr–O–Cr at 3.80 Å (146°), all opposed; and Cr–O–Cr at 3.84 Å (144°), all parallel.", "This is the lowest state found from 18 collinear starts. The list's distances and energies, per Cr, are from rougher runs with fewer k-points, on the structure relaxed from parallel spins. With the two compared states relaxed and with the full k-points, this state lies 21 meV per Cr below parallel spins. The list leaves out further states, from −12.9 up."]}}